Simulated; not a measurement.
{"formula": "RbF", "space_group": "Fm-3m", "property": "an insulator's quasiparticle gap, as photoemission measures it", "method": {"name": "G₀W₀, starting from the crystal as relaxed in r²SCAN", "program": "dft", "settings": {"start": "HSE06"}, "as_run": ["G₀W₀ from HSE06, by the DFT code, on the structure that r²SCAN relaxed in the DFT code, with the screening's full dependence on frequency and without spin–orbit coupling or phonons."], "by_quantity": ["band gap, least direct gap: G₀W₀ from HSE06"], "in_general": "One step of many-body perturbation theory corrects a starting functional's band edges for screened exchange and correlation. Excitons, phonons and spin–orbit coupling, which usually lower absorption edges, are left out. Started from r²SCAN it averaged 0.1 eV above 24 simple solids' measured gaps, and started from HSE06 0.3, scattering by 0.2. From r²SCAN, shallow filled d levels left gaps too narrow, by 1.4 eV in CuCl and 0.5 in ZnO, probably partly because our basis is incomplete. The DFT code calculates the quasiparticle levels. Our own scripts extrapolate them in plane waves and k-points, interpolate the corrections onto the crystal's denser bands, and for heavy atoms may estimate spin–orbit coupling from its effect in r²SCAN."}, "notes": ["G₀W₀ from HSE06, by the DFT code, on the structure that r²SCAN relaxed in the DFT code, with the screening's full dependence on frequency and without spin–orbit coupling or phonons."], "structure": {"cell": {"a": 5.636}, "sites": [["Rb", "4a", 0, 0, 0], ["F", "4b", 0.5, 0.5, 0.5]], "relaxed_in": "r²SCAN", "starting_structure": "a measured one from the Crystallography Open Database"}, "values": {"band_gap_by_G₀W₀_from_HSE06_in_eV": 10.39, "least_direct_gap_by_G₀W₀_from_HSE06_in_eV": 10.52, "excess_of_the_least_direct_gap_over_the_band_gap_by_G₀W₀_from_HSE06_in_eV": 0.14}, "notes_on_the_results": {"notes": ["Band gap by G₀W₀: 10.39 eV, indirect, from X to Γ. The least direct gap is 10.52 eV, at Γ.", "In HSE06, G₀W₀'s two edge states lie 7.64 eV apart. With bare exact exchange in place of HSE06's exchange and correlation they would lie 17.0 eV apart, so screening takes back 6.6 eV. The quasiparticles' weights Z are 0.82 at the top and 0.91 at the bottom.", "Convergence: 128 k-points, with the screening and the empty bands cut off at 100 eV, give an unconverged 9.62 eV. Extrapolating the mesh, from 64 and 128 points, changes that by −0.01 eV. Extrapolating the basis, by runs with harder PAW files and cutoffs of up to 600 eV on a coarser mesh, from r²SCAN, changes it by +0.78 eV. The numerical error is about ±0.08 eV, mostly from the basis.", "Spin–orbit coupling changes r²SCAN's gap by under 0.02 eV."], "on_the_method": {"caveats": ["The numerical error is about ±0.08 eV, mostly from the basis."], "uncertainty_of_the_calculation": {"band gap": "0.08 eV"}}}, "run_times": {"this_calculation": ["G₀W₀@HSE06 quasiparticle energies with their ground state, 2 runs (2 atoms, 110 bands, 100 eV screening cutoff): 11 s (4×4×4 k-mesh) and 21 s (128 k-points) on 4 vCPUs (Intel Xeon).", "G₀W₀@r²SCAN quasiparticle energies with their ground state, 4 runs (2 atoms, 2×2×2 k-mesh): from 1 s (110 bands, 100 eV screening cutoff) to 2.5 min (1,502 bands, 600 eV screening cutoff) on 4 vCPUs (Intel Xeon), summing to 3.1 min.", "r²SCAN single point with band energies (2 atoms, 6×6×6 k-mesh, bands at 9 k-points): 1 s on 4 vCPUs (Intel Xeon).", "r²SCAN+SOC single point with band energies (2 atoms, 6×6×6 k-mesh, with a search for the band edges over many further k-points): 5 s on 4 vCPUs (Intel Xeon).", "Together these used 15 vCPU-minutes."]}}